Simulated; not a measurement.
{"step": "CH3NH* → CH3N* + H*", "face": "MnP-type RhSi(011)", "about": "Part of a network of reactions for the thermal atomic layer deposition of RhSi on itself. The slab was cut from the crystal at rev-vdW-DF2's lattice (a = 5.570, b = 3.107, c = 6.393 Å), and is 7.0 Å thick, with its lowest 50% of atoms held and Si outermost. In rev-vdW-DF2 it had the lowest surface energy of 38 endings of 9 low-index faces that aren't polar, each in its smallest cell, at chemical potentials midway between those of the film's equilibria with its two neighbouring solids. In rev-vdW-DF2's tests of this slab with Cl, CO and an adatom, a finer k-mesh than the energies' moved an energy of adsorption by up to 0.02 eV (1.2%), and more held layers by 0.05 eV (3.8%), where the percentages are of those energies' mean size. The film is taken to be this form of the crystal, though it may grow in another, or be amorphous.", "method": "Plane-wave PAW DFT in our DFT code. rev-vdW-DF2 made the structures and vibrations, from starts that learned potentials proposed, and r²SCAN+rVV10, optB88-vdW and RPBE are single points on those structures. optB88-vdW is close kin to rev-vdW-DF2, so their agreement shows little, and RPBE has no dispersion, so it binds large fragments too weakly. A star marks what is adsorbed. Each fragment is alone in its cell on a clean face, where a film that grows is crowded and rough. Energies are electronic, with no zero-point energy unless they say so. The slab is Rh48Si48, with its lowest 48 atoms held, in a cell of 1.58 nm² by 25 Å, with a dipole correction. Its k-mesh is 2×2 shifted for structures and 2×2 shifted for energies, which are extrapolated from a Gaussian smearing of 0.2 eV. Each energy had a search for lower electronic states. rev-vdW-DF2's also tested for a magnet, and the other methods have spin only where it found one. Wavenumbers are with the slab held still, so by the reduced mass the stretch of a bond to one of its atoms is too low, by up to about half where that atom is much the lighter. Reactants and products are each at their lowest found, and apart, from runs that aren't among those timed here. Atoms count as bonded within 1.22 times the sum of their covalent radii plus 0.1 Å, and hollows of different stacking aren't told apart.", "search": "The learned potential PET-MAD began 18 scans and 40 guesses with the bonds half made, and refined the lowest, which it also tried at 24 other places. Another learned potential climbed from 32 copies of the lowest tops. DFT tried 2 of the lowest paths, and a lower one may exist. Moves between sites and conformers are taken to be faster than the step. One calculator jumped between all these structures, which is the likely cause of any warning on its trajectory's energy.", "known_errors": ["Against 15 barriers of small molecules on Ru, Rh, Ir and NiAl, derived from measurements (three are those of functionals that match molecular beams, one of them RPBE), the mean absolute error was 0.41 eV (46% of the mean size) in rev-vdW-DF2, 0.50 (55%) in r²SCAN+rVV10, 0.35 (39%) in optB88-vdW and 0.16 (18%) in RPBE. On average rev-vdW-DF2 put the 7 from the gas 0.56 eV (77%) too low, the 5 splittings on the surface 0.29 eV (31%) too low and the 3 recombinations 0.28 eV (22%) too high. In rev-vdW-DF2, 29 differences between them of over 0.2 eV (0.87 on average) were 58% off, and 86% had the right sign. So rev-vdW-DF2 missed our pass mark (0.2 eV and 25%, with differences under 50% off and 85% right in sign). RPBE met it. Trends between faces are barely tested. No measured case had a halogen, a precursor or a large ligand, or was on Mo or a silicide.", "A random 162 steps were searched again on PET-MAD alone, about three times as hard and from another seed. In rev-vdW-DF2 its top was over 0.1 eV lower (about 14% of a typical barrier) in 24, and that much higher in 11. Only 10 of the lower ones were converged saddles that lead to the products, and those were at most 0.5 eV lower.", "As a test of the program alone, VASP made r²SCAN+rVV10 single points on the same structures for 1099 steps of smaller fragments without spin. Its barriers differed from our DFT code's by a mean 0.004 eV (0.6% of their mean size), and by at most 0.03."], "outcome": "The top is a saddle that was converged on DFT's forces, with a negative curvature along its mode. DFT relaxations from its two sides gave the structures before and after it. Those could stop at 0.05 eV/Å, so either may be a shelf and no true minimum.", "top_above_the_reactants_eV": {"rev-vdW-DF2": 1.65, "r²SCAN+rVV10": 1.8, "optB88-vdW": 1.73, "RPBE": 1.89, "range": "0.24 eV, 14% of their mean size (0.15 eV without RPBE)"}, "reaction_energy_eV": {"rev-vdW-DF2": 1.12, "r²SCAN+rVV10": 1.19, "optB88-vdW": 1.1, "RPBE": 1.28, "range": "0.18 eV, 15% of their mean size (0.09 eV without RPBE)", "signs": "agree"}, "rates": {"about": "By transition-state theory, at kT/h over the highest in free energy of the top and the two sides, with no tunnelling, diffusion or count of equivalent paths. Where two fragments meet, a constant is per site, and is to be multiplied by both coverages. The adsorbate's atoms vibrate harmonically on a rigid slab, with imaginary modes and those under 50 cm⁻¹ raised to that, which understates the entropy of what is loosely bound.", "°C": [200, 300, 400], "forward": {"rev-vdW-DF2_zero_point_change_to_the_top_eV": -0.22, "rev-vdW-DF2_prefactor_over_the_top_at_300_°C_per_s": "1.1e+12", "log10_rate_constant_per_s": {"rev-vdW-DF2": [-3.3, -0.6, 1.4], "r²SCAN+rVV10": [-4.9, -1.9, 0.2], "optB88-vdW": [-4.1, -1.3, 0.8], "RPBE": [-5.9, -2.7, -0.5], "range": [2.6, 2.1, 1.9], "range_without_RPBE": [1.6, 1.3, 1.2]}}, "backward": {"rev-vdW-DF2_zero_point_change_to_the_top_eV": -0.09, "rev-vdW-DF2_prefactor_over_the_top_at_300_°C_per_s": "7.0e+12", "log10_rate_constant_per_s": {"rev-vdW-DF2": [8.1, 9.0, 9.6], "r²SCAN+rVV10": [7.2, 8.3, 9.0], "optB88-vdW": [7.1, 8.1, 8.9], "RPBE": [7.2, 8.2, 9.0], "range": [1.0, 0.9, 0.7], "range_without_RPBE": [1.0, 0.9, 0.7]}}}, "in_rev-vdW-DF2": {"apart": {"CH3NH*": "N to 1 Si", "CH3N*": "N to 1 Rh and 1 Si", "H*": "H to 1 Si"}, "along_the_path": {"before": {"eV_against_the_top_on_the_structures_mesh": -1.42, "parting_N5–H6_Å": 1.03, "bonded": "N to 1 Rh and 1 Si"}, "top": {"eV_against_the_top_on_the_structures_mesh": 0.0, "parting_N5–H6_Å": 1.61, "bonded": "N to 1 Rh and 1 Si; H to 1 Rh"}, "after": {"eV_against_the_top_on_the_structures_mesh": -0.3, "parting_N5–H6_Å": 2.45, "bonded": "N to 1 Rh and 1 Si; H to 2 Rh"}}, "at_the_top": {"bonds_to_the_slab_Å": {"N5–Si(s)": [1.74], "N5–Rh(s)": [2.21], "H6–Rh(s)": [1.81]}, "own_bonds_Å": {"C1–H2": 1.1, "C1–H3": 1.1, "C1–H4": 1.11, "C1–N5": 1.45}, "bader_charge_e": -0.87, "bader_charges_e": {"C1": 0.35, "H2": 0.02, "H3": 0.03, "H4": -0.0, "N5": -1.37, "H6": 0.1}, "work_function_eV": {"clean": 4.84, "with_it": 4.64}, "d_band_centre_of_the_bonded_atoms_when_clean_eV": -2.06, "largest_move_of_a_slab_atom_Å": 0.2, "wavenumbers_cm-1": "944i 118 137 215 293 342 511 593 932 1052 1075 1128 1378 1410 1425 2845 2929 2971", "structure_Å": "C1 0.00 0.00 2.47; H2 0.30 -1.05 2.64; H3 0.37 0.60 3.32; H4 -1.11 0.04 2.47; N5 0.58 0.50 1.25; H6 1.61 -0.53 0.56; Rh(s) -0.08 -0.56 -0.58; Si(s) 0.16 1.82 0.20; Rh(s) 2.53 -1.51 -0.65"}}, "run_times": ["a search for a fragment's poses with the learned potential PET-MAD (102 atoms): 271 s on 16 vCPUs (Intel Xeon).", "a search for a step's saddles with the learned potential PET-MAD (102 atoms): 939 s on 16 vCPUs (AMD EPYC).", "rev-vdW-DF2 search for a saddle and its ends in our DFT code, with the learned potential PET-MAD choosing the steps (102 atoms): 565 s on 16 vCPUs (AMD EPYC).", "rev-vdW-DF2 relaxation of a slab in our DFT code (96 atoms): 34 s on 16 vCPUs (AMD EPYC).", "rev-vdW-DF2 single point on a slab in our DFT code, with a search for lower electronic states, 3 runs (96 to 102 atoms): 30 to 637 s each on 16 vCPUs (AMD EPYC, Intel Xeon).", "r²SCAN+rVV10 single point on a slab in our DFT code, with a search for lower electronic states, 2 runs (96 to 102 atoms): 138 to 152 s each on 16 vCPUs (AMD EPYC).", "optB88-vdW single point on a slab in our DFT code, with a search for lower electronic states, 2 runs (96 to 102 atoms): 26 to 46 s each on 16 vCPUs (AMD EPYC).", "RPBE single point on a slab in our DFT code, with a search for lower electronic states, 2 runs (96 to 102 atoms): 19 to 43 s each on 16 vCPUs (AMD EPYC, Intel Xeon).", "searches for saddles and their ends with a learned potential, and not DFT (102 atoms): 27 s on one shared H100.", "rev-vdW-DF2 force constants of an adsorbate by finite differences in our DFT code (102 atoms): 1,031 s on 16 vCPUs (Intel Xeon)."]}